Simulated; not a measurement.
{"formula": "BaMnO3", "space_group": "P6_3cm", "property": "electric field gradients and quadrupole couplings", "method": {"name": "r²SCAN+U (U = 1.7 eV on Mn)", "program": "dft", "known_error": "In our tests on 74 crystals, none a known magnet or with a U, 83 quadrupole couplings lay typically 10% from the measured ones, but small ones can be far off, and in four salts with nearly degenerate d orbitals Fe's Mössbauer splittings were mostly 1.6 to 3 times too large."}, "notes": ["The gradients are for atoms at rest. Vzz is the tensor's principal value of largest size. A coupling is the size of eQVzz/h, for the isotope's tabulated quadrupole moment Q (Stone, IAEA, INDC(NDS)-0833, 2021). A site's number counts its element's sites in the structure's order.", "The gradients are those of the magnetic state, whose order, uneven filling of the orbitals or slight distortion can give a site a gradient or an asymmetry that the structure's symmetry forbids. Where it makes a site's atoms differ, the largest is given. An NQR line leaves out the hyperfine field of that order, which would split it.", "The remaining notes are on the crystal's structure and ground state.", "In our tests on oxides, the gap in r²SCAN with a U missed measured ones by 0.5 eV on average, and was about as often too wide as too narrow.", "r²SCAN+U can choose the wrong magnetic order, or give one to a crystal that really has none."], "structure": {"cell": {"a": 9.906, "c": 4.868}, "sites": [["Ba", "6c", 0.3338, 0, 0], ["Mn", "2a", 0, 0, 0.1895], ["Mn", "4b", "1/3", "2/3", 0.2933], ["O", "6c", 0.1477, 0, 0.4375], ["O", "12d", 0.1856, 0.5188, 0.5448]], "relaxed_in": "r²SCAN+U (U = 1.7 eV on Mn)", "starting_structure": "a measured one from the Crystallography Open Database"}, "values": {"sites": {"Ba": {"Vzz_1e21_V_per_m2": 10.3, "asymmetry": 0.1, "isotope": "137Ba", "quadrupole_coupling_size_MHz": 58.7, "highest_NQR_line_MHz": 29.4}, "Mn1": {"Vzz_1e21_V_per_m2": -2.02, "asymmetry": 0.0, "Vzz_axis": "along c", "isotope": "55Mn", "quadrupole_coupling_size_MHz": 16.1, "highest_NQR_line_MHz": 4.84}, "Mn2": {"Vzz_1e21_V_per_m2": -2.02, "asymmetry": 0.0, "Vzz_axis": "along c", "isotope": "55Mn", "quadrupole_coupling_size_MHz": 16.1, "highest_NQR_line_MHz": 4.84}, "O1": {"Vzz_1e21_V_per_m2": -6.92, "asymmetry": 0.07, "isotope": "17O", "quadrupole_coupling_size_MHz": 4.28, "highest_NQR_line_MHz": 1.28}, "O2": {"Vzz_1e21_V_per_m2": -7.0, "asymmetry": 0.05, "isotope": "17O", "quadrupole_coupling_size_MHz": 4.33, "highest_NQR_line_MHz": 1.3}}}, "ground_state": {"method": "r²SCAN+U", "program": "dft", "energy_above_hull_meV_per_atom": 0, "magnetic_order": "antiferromagnetic"}, "notes_on_the_results": {"notes": ["By Löwdin's projections, Mn1's d orbitals hold 5.06 electrons, and dxy + dx²−y² − (dxz + dyz)/2 − dz² is −0.01, with z along the axis of Vzz; Mn2's d orbitals hold 5.06 electrons, and dxy + dx²−y² − (dxz + dyz)/2 − dz² is −0.01, with z along the axis of Vzz. These counts move charge from anions to cations, so they compare only between sites with like neighbours, and to about 0.03 electron. A positive imbalance makes Vzz more positive, but uneven p orbitals, which aren't counted, often outweigh it."]}, "run_times": {"this_property": ["r²SCAN+U single point with electric field gradients (30 atoms, 128 k-points, spin-polarised): 56 s on 16 vCPUs (AMD EPYC).", "r²SCAN+U single point (30 atoms, 128 k-points, spin-polarised): 67 s on 16 vCPUs (AMD EPYC).", "Together these used 33 vCPU-minutes."]}}